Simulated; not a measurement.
{"formula": "Li2CaPuCl8", "space_group": "P-1", "property": "refractive index and optical absorption", "method": {"name": "r²SCAN+rVV10 by independent particles, moved to HSE06's gap, without excitons, local fields, phonons or spin–orbit coupling", "program": "dft", "known_error": "We have no test on magnets, and in our tests on 54 other crystals with direct gaps over 1.2 eV, it missed the refractive index measured below the gap by 3% on average."}, "notes": ["Spin–orbit coupling, which is left out, splits a partly filled f shell, and may change the gap and this spectrum markedly.", "The onsets share the error of HSE06's gap. We have no test on such magnets, and in our tests on four magnetic dioxides of actinides HSE06 missed the measured gap by 0.3 eV on average.", "The remaining notes are on the crystal's structure and ground state.", "A partly filled 5f shell has several states in r²SCAN, and a calculation can end in one that is up to 0.1 eV per atom above the lowest, with another gap and another ranking of the magnetic orders.", "r²SCAN puts the filled 5f levels of plutonium too high and the empty ones too low, so the real gap may be much wider than r²SCAN's, as it was by 1.5 to 2 eV in our tests of three dioxides.", "r²SCAN+rVV10 can choose the wrong magnetic order, or give one to a crystal that really has none."], "caution": "Some of these results are doubtful; see the notes after them.", "values": {"refractive_index_at_long_wavelengths": 1.75, "electronic_permittivity": 3.05, "refractive_index_at_589_nm": 1.79, "refractive_index_at_589_nm_by_polarisation": {"at 43° from b": 1.74, "at 35° from c": 1.8, "at 38° from a": 1.84}, "birefringence_at_long_wavelengths": 0.083, "birefringence_at_589_nm": 0.102, "abbe_number": null, "onset_of_direct_absorption_at_1_per_μm_eV": 3.1, "onset_above_band_gap_eV": 0.49, "onset_of_direct_absorption_at_10_per_μm_eV": 5.14, "direct_absorption_at_589_nm_per_μm": 0, "efficiency_of_an_ideal_solar_cell_0.5_μm_thick_by_direct_absorption_percent": 5.2}, "structure": {"cell": {"a": 6.322, "b": 6.421, "c": 8.205, "alpha": 73.44, "beta": 89.08, "gamma": 78.35}, "sites": [["Li", "2i", 0.4528, 0.3583, 0.1734], ["Ca", "1a", 0, 0, 0], ["Pu", "1b", 0, 0, 0.5], ["Cl", "2i", 0.1212, 0.2261, 0.6848], ["Cl", "2i", 0.1003, 0.2541, 0.202], ["Cl", "2i", 0.3779, 0.7489, 0.5523], ["Cl", "2i", 0.3942, 0.7416, 0.0598]], "relaxed_in": "r²SCAN+rVV10", "starting_structure": "a calculated one from the Alexandria database"}, "ground_state": {"method": "r²SCAN+rVV10", "program": "dft", "energy_above_hull_meV_per_atom": 47, "magnetic_order": "ferromagnetic", "kind_of_order_is_decided_in_this_method": false}, "notes_on_the_results": {"notes": ["Every transition is moved up by 1.40 eV, which makes the least direct gap 2.61 eV, as in HSE06. That is also its band gap.", "The transition across r²SCAN+rVV10's least direct gap, at Γ, is forbidden or nearly so: its Kane energy 2|p|²/m is under 0.01 eV. No transition at that point up to 3.0 eV higher has a mean Kane energy of 1 eV.", "Direct absorption that is under 1 per μm, but can still matter in a thick piece, begins at the least direct gap of 2.61 eV.", "Some polarisation reaches 1 per μm at 2.63 eV, but from 2.67 to 2.86 eV none does, and only at 3.22 eV do they all. The first polarisation lies at 34° from c and the last at 30° from a, 82° apart. In between, the strongest absorption falls back to 0.18 per μm, at 2.74 eV.", "Up to 10 eV, the mean ε₂, smoothed by 0.1 eV, has peaks of 1.3 at 5.8 eV, 2.2 at 7.0 eV and 2.9 at 8.8 eV.", "The mean index rises by 0.0461 from 656 to 486 nm, for an Abbe number of 17.1, which doesn't count, since the crystal absorbs at or near those wavelengths.", "Sunlight (AM1.5G) offers 5.0 mA/cm² above the band gap of 2.61 eV, of which a film 500 nm thick on a mirror, with no reflection at its front, absorbs 2.5. With only the radiative loss of a perfect absorber with that gap, a film's efficiency would be 5.2%. That is as uncertain as the absorption near the edge.", "The shift exceeds the gap that it corrects, so the strength of the absorption near the edge is uncertain. Where that absorption is strong, the index is uncertain too, even at long wavelengths. In a magnet one shift for all transitions is crude, and those within an ion's own shell, which colour many such crystals, are missing. With Pu, spin–orbit coupling could lower the edge by anything from almost nothing to about 1.2 eV, and no value from this spectrum is corrected for that. If p, d or f levels of Pu form a band edge, spin–orbit coupling mixes them, which can brighten a weak or forbidden transition, though not one that parity forbids, and can shrink the spread between polarisations. r²SCAN+rVV10 misplaces the f levels of Pu, so the transitions from or to them are unreliable.", "A weaker band lies below the main absorption, and the onset at 1 per μm may be either's.", "The remaining notes are on the crystal's structure and ground state.", "The ground state's moments on plutonium are the spins alone, without the orbital moments that spin–orbit coupling brings. The real moments on plutonium, and their order, may be quite different, or they may vanish.", "The magnetic order is undecided, since the lowest states are too close to rank with confidence.", "The gap depends on the order: in r²SCAN+rVV10 and on the same k-points, another state, with opposed spins and no net moment, has a gap that is 0.07 eV wider."]}, "run_times": {"this_property": ["HSE06 single point with band energies, 2 runs (12 atoms, 24 k-points, bands at 4 k-points, spin-polarised): 6.0 to 12 min each on 16 vCPUs (Intel Xeon).", "PBEsol+U single point, 2 runs (12 atoms, 12 k-points, spin-polarised): 24 to 25 s each on 4 vCPUs (Intel Xeon).", "PBEsol+U search for the lowest filling of the orbitals (12 atoms, 12 k-points, spin-polarised, light settings): 50 s on 4 vCPUs (Intel Xeon).", "r²SCAN+rVV10 single point with independent-particle optics, 2 runs (12 atoms, 140 k-points, spin-polarised): 68 s (1 k-point for the optics, 36 empty bands) and 11 min (74 empty bands, k·p interpolation between the k-points) on 16 vCPUs.", "Together these used 8.1 vCPU-hours."]}}